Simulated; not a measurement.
{"material": "amorphous SiO₂/largely crystalline HfO₂ with an oxide layer of 50% Ce and 50% Ga", "family": "dipole layers between amorphous silica and largely crystalline hafnia", "design": {"dopant": "Ce", "codopant": "Ga", "share": 50}, "added_cations_1e14_per_cm2": {"Ce": 3.63, "Ga": 3.63}, "method": "Learned potentials made this structure. NEP89 quenched the two films, and PET-MAD relaxed them, and then, with every mass set to 25 u, melted the middle of the stack at 5000 K, held it at 3200 K for 4.5 ps, cooled it to 1400 K in 9 ps and then to 100 K, and relaxed it. r²SCAN at 500 eV (PAW, Γ point, dipole correction) then relaxed it for up to 12 steps, towards 0.12 eV/Å. Atoms tagged 0 stayed where the potentials put them, and those tagged 2 moved as one body. The undoped stacks' and crystalline oxides' values were calculated beforehand in the DFT code, with the same PAW files. A threshold shift is the vacuum step of a blank, which is the same stack with a layer of HfO₂, less this stack's.", "check_against_measurements": "This method missed its check: for six elements, differences between mean shifts were 0.32 V off, where 0.25 was allowed and predicting no change gives 0.44. That supports a large change's direction, and not its size. The other quantities are unchecked. No measured shift was compared for Ce. No measured shift was compared for Ga.", "limits": "There is no silicon channel, gate metal or fixed charge, and the layer was put at the interface by hand. The potentials have no explicit long-range electrostatics. PET-MAD's energies favour large dipoles more than r²SCAN's do, so it probably exaggerates differences between layers. The slab's free faces can set its gap. The melt's height is fixed by an assumed volume for each oxide, which the added thickness mostly repeats.", "note": "This is one small glass. Its step scatters from glass to glass by 0.6 to 1.2 V, depending on the layer, so only the mean of many is a prediction. A state's shares are as the DFT code divides it among the atoms, and another division would give other shares.", "zero_of_the_shifts": "The blank only adds HfO₂ to HfO₂, which should shift nothing, yet its vacuum step lies 0.26 ± 0.05 V from that of the stack with no layer, for an unknown cause. So the zero of these shifts is unsure by about that much, and those from the blank were mostly more negative than the measured ones. This layer's mean shift is negative from the blank and positive from the stack with no layer, so the calculation doesn't show which way it moves a threshold.", "threshold_shift_of_all_cells_V": {"mean": -0.253, "standard_error": 0.059, "cells": 126, "mean_from_the_stack_with_no_layer": 0.024}, "r2SCAN": {"vacuum_step_hafnia_less_silica_eV": -1.354, "slab_gap_eV": 1.156, "highest_filled_state_shares": {"O": 0.7, "Si": 0.01, "Hf": 0.0, "Ga": 0.0, "Ce": 0.28}, "lowest_empty_state_shares": {"O": 0.04, "Si": 0.0, "Hf": 0.0, "Ga": 0.0, "Ce": 0.96}, "threshold_shift_V": -0.166, "largest_force_left_eV_per_angstrom": 0.064, "dopants": {"Ce": {"effective_coordination_number": 4.13, "oxygen_bond_angstrom": 2.145, "share_of_its_oxygens_on_Si": 0.0, "share_of_its_oxygens_on_Hf": 0.76}, "Ga": {"effective_coordination_number": 4.11, "oxygen_bond_angstrom": 1.867, "share_of_its_oxygens_on_Si": 0.23, "share_of_its_oxygens_on_Hf": 0.54}}, "Si_O_Si_bridges": 46, "oxygens_on_one_Si": 4, "O_O_bonds": 0}, "structure_from_the_learned_potentials": {"cell_angstrom": [10.5, 10.5, 29.0], "elements": "O Si O Si O O O Si O O Si Si O O Si Si O Si O Si O O O O O O Si O O Si Si O Si O O O O O O O O O Si O Si Si Si Si O O O O O O O O Si Si O O O O Si Si O O Si O O O O Si O O Hf O Hf O O O O O O O Hf Hf O Hf O O O O O O O O O O O Hf O Hf O O O Hf Hf O Hf O Hf O O O O Hf O O O O O Hf Hf Hf O Hf O Hf O O O O O Hf Hf O Hf Hf Hf O Hf O Hf O Ga Ce O Ga Ga O O Ga O O O O O Ce O O O Ce O O Ce O", "tags": "1001101011100111000101100011100111001000000110010111100010001011001111101211211111111112221221112222222121112221222121212221111122212112222111221111111111111111111111", "positions_angstrom": [[5.999, 1.066, 11.374], [8.084, 5.656, 6.452], [2.458, 1.23, 7.648], [1.515, 1.054, 11.82], [4.074, 6.149, 9.795], [4.621, 7.228, 5.357], [2.489, 3.227, 9.659], [8.967, 0.831, 7.036], [0.285, 1.884, 18.006], [5.255, 8.458, 10.309], [2.947, 3.543, 11.166], [7.81, 8.662, 6.654], [7.625, 8.585, 8.287], [8.382, 6.62, 10.447], [3.138, 6.469, 11.101], [6.491, 9.064, 9.417], [8.011, 5.58, 8.081], [2.859, 3.557, 5.619], [8.404, 7.239, 6.125], [7.982, 7.731, 11.53], [5.014, 1.647, 7.095], [9.128, 7.851, 12.625], [10.492, 1.19, 12.619], [6.356, 9.006, 6.022], [0.539, 3.223, 7.817], [4.599, 8.04, 7.821], [5.87, 2.591, 10.879], [9.233, 4.248, 9.847], [3.91, 7.376, 12.199], [5.016, 5.669, 5.771], [3.93, 6.607, 8.247], [7.556, 9.104, 10.681], [1.236, 7.386, 9.071], [3.201, 9.017, 15.279], [9.648, 1.973, 6.088], [4.716, 5.544, 7.349], [1.312, 0.822, 10.213], [10.43, 6.488, 8.805], [6.643, 5.344, 5.687], [5.637, 10.237, 8.61], [2.336, 6.854, 8.005], [2.965, 3.714, 7.231], [6.07, 1.26, 8.242], [7.083, 4.5, 16.484], [5.297, 8.183, 11.934], [10.417, 3.417, 6.298], [4.815, 8.59, 6.291], [9.164, 0.556, 11.751], [9.85, 0.458, 8.331], [9.876, 9.934, 10.824], [7.053, 3.567, 11.43], [2.103, 2.527, 12.09], [1.795, 7.212, 10.584], [3.967, 4.629, 5.024], [7.546, 1.38, 7.595], [0.984, 8.976, 8.896], [6.351, 0.407, 12.829], [3.644, 0.997, 6.506], [3.87, 9.921, 6.076], [9.304, 4.615, 6.067], [4.511, 3.252, 11.403], [1.226, 3.705, 5.316], [9.054, 5.758, 9.29], [8.666, 3.424, 11.104], [8.76, 9.914, 6.249], [3.258, 1.998, 5.26], [0.253, 10.286, 9.484], [5.488, 9.524, 12.843], [5.933, 2.466, 9.292], [8.803, 1.818, 10.794], [2.384, 10.459, 12.558], [2.073, 2.758, 8.183], [6.596, 7.27, 12.234], [3.263, 9.081, 22.154], [1.269, 3.714, 18.5], [1.132, 3.614, 14.377], [1.511, 7.966, 22.439], [0.951, 9.312, 17.122], [3.685, 10.293, 17.899], [0.243, 4.823, 19.696], [1.529, 2.516, 20.347], [2.992, 2.264, 18.176], [3.561, 7.532, 18.01], [1.547, 7.43, 20.213], [5.134, 9.091, 18.633], [3.355, 6.518, 19.787], [9.475, 9.977, 19.404], [10.262, 0.053, 23.542], [8.51, 4.151, 23.968], [5.009, 4.15, 23.976], [6.015, 1.465, 13.964], [8.513, 1.345, 23.917], [1.513, 9.405, 23.966], [5.0, 7.799, 20.276], [4.404, 3.307, 15.706], [4.969, 2.529, 20.246], [10.261, 9.081, 22.153], [8.51, 9.403, 23.968], [5.011, 6.594, 23.919], [3.263, 5.301, 23.544], [10.258, 1.304, 21.958], [3.263, 0.05, 23.545], [1.508, 6.595, 23.911], [8.225, 5.48, 18.896], [1.507, 1.346, 23.915], [10.372, 1.107, 19.914], [10.176, 6.643, 19.764], [8.514, 2.098, 20.156], [6.761, 0.051, 23.544], [3.264, 3.831, 22.153], [8.51, 2.715, 22.442], [8.493, 7.673, 20.382], [6.757, 3.832, 22.155], [3.263, 1.304, 21.962], [5.012, 9.402, 23.972], [8.496, 5.92, 16.846], [6.756, 6.555, 21.962], [4.963, 10.454, 20.161], [6.759, 9.082, 22.152], [1.652, 0.112, 19.503], [10.261, 6.553, 21.958], [8.51, 7.966, 22.442], [6.76, 5.3, 23.546], [2.224, 7.953, 16.512], [1.21, 6.72, 15.315], [1.876, 0.518, 17.388], [9.977, 4.358, 17.097], [6.848, 6.55, 19.759], [1.514, 4.153, 23.968], [3.262, 6.554, 21.961], [5.015, 1.345, 23.921], [5.265, 5.36, 19.369], [8.512, 6.592, 23.912], [9.866, 7.652, 14.431], [3.335, 1.15, 19.888], [10.262, 3.829, 22.153], [5.011, 7.964, 22.443], [1.513, 2.715, 22.441], [10.262, 5.301, 23.541], [2.033, 4.257, 16.638], [6.62, 1.294, 19.795], [9.444, 5.666, 14.984], [5.01, 2.714, 22.445], [6.76, 1.306, 21.961], [2.644, 2.984, 15.374], [6.351, 3.663, 14.345], [9.458, 3.896, 12.394], [10.11, 2.862, 13.703], [2.086, 10.071, 14.298], [0.477, 9.239, 14.429], [2.109, 1.178, 15.443], [0.597, 4.967, 15.598], [8.008, 0.17, 12.79], [6.677, 7.689, 18.107], [8.775, 0.528, 16.63], [8.734, 2.696, 14.864], [2.667, 5.037, 11.689], [8.706, 9.198, 17.647], [2.894, 4.796, 19.032], [8.438, 7.854, 15.814], [6.787, 10.258, 18.477], [8.553, 2.523, 16.99], [9.95, 7.158, 17.845], [5.649, 5.179, 13.69], [4.834, 3.789, 17.945], [6.508, 2.418, 18.12]]}, "structure_after_r2SCAN": {"cell_angstrom": [10.5, 10.5, 29.0], "elements": "O Si O Si O O O Si O O Si Si O O Si Si O Si O Si O O O O O O Si O O Si Si O Si O O O O O O O O O Si O Si Si Si Si O O O O O O O O Si Si O O O O Si Si O O Si O O O O Si O O Hf O Hf O O O O O O O Hf Hf O Hf O O O O O O O O O O O Hf O Hf O O O Hf Hf O Hf O Hf O O O O Hf O O O O O Hf Hf Hf O Hf O Hf O O O O O Hf Hf O Hf Hf Hf O Hf O Hf O Ga Ce O Ga Ga O O Ga O O O O O Ce O O O Ce O O Ce O", "tags": "1001101011100111000101100011100111001000000110010111100010001011001111101211211111111112221221112222222121112221222121212221111122212112222111221111111111111111111111", "positions_angstrom": [[5.983, 1.036, 11.394], [8.084, 5.656, 6.452], [2.458, 1.23, 7.648], [1.506, 0.972, 11.895], [4.061, 6.12, 9.788], [4.621, 7.228, 5.357], [2.472, 3.172, 9.674], [8.967, 0.831, 7.036], [0.268, 1.637, 18.149], [5.227, 8.446, 10.291], [2.936, 3.478, 11.185], [7.81, 8.662, 6.654], [7.625, 8.585, 8.287], [8.412, 6.582, 10.475], [3.111, 6.414, 11.089], [6.482, 9.05, 9.423], [8.011, 5.58, 8.081], [2.859, 3.557, 5.619], [8.404, 7.239, 6.125], [7.941, 7.655, 11.562], [5.014, 1.647, 7.095], [9.021, 7.748, 12.733], [10.468, 1.108, 12.651], [6.356, 9.006, 6.022], [0.539, 3.223, 7.817], [4.599, 8.04, 7.821], [5.875, 2.563, 10.901], [9.225, 4.225, 9.868], [3.874, 7.333, 12.177], [5.016, 5.669, 5.771], [3.93, 6.607, 8.247], [7.528, 9.029, 10.708], [1.233, 7.386, 9.068], [3.134, 8.836, 15.406], [9.648, 1.973, 6.088], [4.716, 5.544, 7.349], [1.311, 0.742, 10.284], [10.43, 6.488, 8.805], [6.643, 5.344, 5.687], [5.637, 10.237, 8.61], [2.336, 6.854, 8.005], [2.965, 3.714, 7.231], [6.07, 1.26, 8.242], [7.043, 4.281, 16.604], [5.265, 8.126, 11.91], [10.417, 3.417, 6.298], [4.815, 8.59, 6.291], [9.142, 0.511, 11.758], [9.85, 0.458, 8.331], [9.826, 9.89, 10.81], [7.065, 3.527, 11.472], [2.121, 2.445, 12.119], [1.778, 7.179, 10.579], [3.967, 4.629, 5.024], [7.546, 1.38, 7.595], [0.984, 8.976, 8.896], [6.321, 0.351, 12.841], [3.644, 0.997, 6.506], [3.87, 9.921, 6.076], [9.304, 4.615, 6.067], [4.508, 3.225, 11.403], [1.226, 3.705, 5.316], [9.062, 5.738, 9.296], [8.678, 3.387, 11.131], [8.76, 9.914, 6.249], [3.258, 1.998, 5.26], [0.234, 10.269, 9.499], [5.489, 9.449, 12.834], [5.944, 2.45, 9.31], [8.806, 1.783, 10.804], [2.33, 10.382, 12.694], [2.073, 2.758, 8.183], [6.528, 7.156, 12.185], [3.27, 8.792, 22.307], [1.273, 3.456, 18.657], [1.102, 3.409, 14.503], [1.518, 7.678, 22.593], [0.954, 9.059, 17.261], [3.679, 10.046, 18.077], [0.215, 4.569, 19.808], [1.532, 2.265, 20.492], [2.997, 2.011, 18.318], [3.552, 7.277, 18.153], [1.552, 7.159, 20.365], [5.133, 8.84, 18.788], [3.363, 6.261, 19.927], [9.476, 9.733, 19.543], [10.268, -0.236, 23.696], [8.517, 3.862, 24.122], [5.016, 3.862, 24.129], [5.956, 1.376, 13.991], [8.52, 1.056, 24.071], [1.52, 9.116, 24.119], [5.008, 7.533, 20.42], [4.368, 3.077, 15.882], [4.975, 2.256, 20.382], [10.267, 8.792, 22.306], [8.517, 9.114, 24.122], [5.017, 6.305, 24.072], [3.269, 5.012, 23.698], [10.265, 1.015, 22.111], [3.27, -0.239, 23.698], [1.515, 6.306, 24.064], [8.19, 5.204, 19.015], [1.514, 1.058, 24.068], [10.362, 0.859, 20.062], [10.186, 6.396, 19.922], [8.507, 1.841, 20.324], [6.768, -0.238, 23.698], [3.27, 3.542, 22.307], [8.516, 2.426, 22.596], [8.491, 7.4, 20.531], [6.764, 3.543, 22.308], [3.27, 1.015, 22.116], [5.018, 9.113, 24.125], [8.462, 5.7, 16.983], [6.762, 6.266, 22.116], [4.97, 10.182, 20.321], [6.765, 8.794, 22.306], [1.644, -0.13, 19.657], [10.268, 6.264, 22.111], [8.516, 7.677, 22.595], [6.766, 5.011, 23.7], [2.224, 7.715, 16.633], [1.162, 6.512, 15.459], [1.868, 0.267, 17.542], [9.929, 4.131, 17.202], [6.854, 6.284, 19.902], [1.521, 3.864, 24.121], [3.269, 6.265, 22.114], [5.021, 1.056, 24.074], [5.26, 5.092, 19.521], [8.519, 6.303, 24.066], [9.814, 7.437, 14.517], [3.343, 0.88, 20.04], [10.269, 3.54, 22.306], [5.018, 7.675, 22.597], [1.52, 2.426, 22.594], [10.269, 5.012, 23.695], [1.993, 4.027, 16.785], [6.63, 1.04, 19.939], [9.401, 5.447, 15.088], [5.017, 2.425, 22.598], [6.766, 1.017, 22.114], [2.598, 2.762, 15.527], [6.264, 3.578, 14.445], [9.504, 3.81, 12.421], [10.061, 2.758, 13.765], [2.012, 9.89, 14.412], [0.419, 9.026, 14.519], [2.065, 0.963, 15.602], [0.558, 4.752, 15.736], [7.981, 0.136, 12.793], [6.693, 7.428, 18.243], [8.763, 0.306, 16.746], [8.702, 2.526, 14.93], [2.632, 4.981, 11.673], [8.688, 8.956, 17.782], [2.898, 4.539, 19.174], [8.435, 7.638, 15.945], [6.789, 10.006, 18.626], [8.532, 2.3, 17.054], [9.912, 6.922, 18.005], [5.414, 5.067, 13.9], [4.822, 3.531, 18.079], [6.52, 2.166, 18.248]]}, "run_times": ["melt and quench of 2 cells with the learned potential PET-MAD, 64 runs (166 atoms): 2,570 to 5,156 s each on 4 vCPUs (AMD EPYC, Intel Xeon).", "r²SCAN relaxation, 128 runs (166 atoms): 388 to 4,850 s each on 16 vCPUs (AMD EPYC, Intel Xeon).", "HSE06 single point, 4 runs (166 atoms): 879 to 1,239 s each on 16 vCPUs (AMD EPYC, Intel Xeon)."]}